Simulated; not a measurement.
{"formula": "BiGeF5", "space_group": "P1", "property": "surface energy and band edges", "of": {"face": "(1 1 0)", "terminations": ["half a plane of F, with F at 0.60 Å and F at 0.83 Å beneath it as cut", "half a plane of F, with F at 0.14 Å, F at 0.27 Å and F at 1.36 Å beneath it as cut"]}, "method": {"name": "r²SCAN on a slab", "program": "dft"}, "notes": ["The cut leaves half of one plane on each side, and a face that ends in a whole plane can have very different values.", "The cut breaks 4.8 Bi–F (2.15 to 2.45 Å) and 1.6 Ge–F (1.95 Å) bonds per nm², for the two new faces together.", "The slab's two sides differ, so its energy and stress are their means, and any pair of numbers is in the order of the terminations.", "The slab is bare and stoichiometric. A learned potential (PET-OMat) chose its cut.", "The values leave out spin–orbit coupling.", "The remaining notes are on the crystal's structure and ground state.", "Without spin–orbit coupling, the gap in r²SCAN of a compound of Pb, Bi or Po can be far wider than the real one, as it is in PbTe and Bi₂Te₃.", "With spin–orbit coupling a gap in r²SCAN is usually too narrow, so it needn't be nearer the real one than the gap without."], "caution": "Some of these results are doubtful; see the notes after them.", "structure": {"cell": {"a": 4.938, "b": 6.8, "c": 7.163, "alpha": 97.31, "beta": 107.9, "gamma": 93.8}, "sites": [["Bi", "1a", 0, 0, 0], ["Bi", "1a", 0.4874, 0.4942, 0.0231], ["Ge", "1a", 0.1819, 0.736, 0.4634], ["Ge", "1a", 0.7424, 0.2378, 0.561], ["F", "1a", 0.0941, 0.2777, 0.7887], ["F", "1a", 0.1046, 0.9684, 0.3376], ["F", "1a", 0.0682, 0.8384, 0.6738], ["F", "1a", 0.1177, 0.6597, 0.0518], ["F", "1a", 0.3078, 0.3032, 0.1862], ["F", "1a", 0.5937, 0.4268, 0.6988], ["F", "1a", 0.6308, 0.0429, 0.6954], ["F", "1a", 0.6102, 0.8367, 0.9966], ["F", "1a", 0.7506, 0.2293, 0.0717], ["F", "1a", 0.7841, 0.6256, 0.3326]], "relaxed_in": "r²SCAN", "starting_structure": "a calculated one from the Alexandria database", "slab": {"atoms": 168, "thickness_A": 21.9, "surface_cell": {"a": 8.66, "b": 14.33, "gamma": 85.7}}}, "values": {"mean_surface_energy_J_per_m2": null, "ionisation_energy_eV": null, "electron_affinity_eV": null}, "ground_state": {"method": "r²SCAN", "program": "dft", "energy_above_hull_meV_per_atom": 47, "magnetic_order": "none"}, "notes_on_the_results": {"notes": ["As cut, the slab has an electric field inside, from a polar cut or from charge that passes between its sides, and it wasn't relaxed. Another termination of this face needn't have one. Such a field tilts a slab's levels, and makes its energy depend on its thickness. So its figures are unreliable, and none is given as a value.", "The remaining notes are on the crystal's structure and ground state.", "The crystal's relaxation moved far from the starting structure."], "on_the_method": {"known_error": "None applies, since it gives no value."}}, "run_times": {"this_property": ["The learned potential PET-OMat, first guess at the structure, which DFT may not use (14 atoms): 7 s on 4 vCPUs (AMD EPYC).", "The learned potential PET-OMat, screening and relaxations of candidate slabs, 6 runs (at most 128 atoms): from 2.4 min (1 face) to 9.9 min (14 faces) on 16 vCPUs, summing to 25 min.", "r²SCAN single point, 28 runs: from 11 s (28 atoms, 45 k-points) to 14 min (168 atoms, 28 k-points, cell with vacuum) on 16 vCPUs, summing to 62 min.", "r²SCAN single point, 6 runs (14 atoms): from 15 s (48 k-points) to 26 s (75 k-points) on 4 vCPUs, summing to 2.0 min.", "r²SCAN single point with band energies, 2 runs (14 atoms, bands at 1 k-point): 10 s (24 k-points) and 13 s (40 k-points) on 4 vCPUs (Intel Xeon).", "HSE06 single point with band energies (14 atoms, 24 k-points, bands at 3 k-points): 15 s on 16 vCPUs (AMD EPYC).", "Together these used 23 vCPU-hours.", "These runs were for 9 cuts of its faces together."]}}